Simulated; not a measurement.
{"formula": "La4SnTe2Se", "space_group": "P2/m", "property": "optical response and colour of a metal", "method": {"name": "r²SCAN+rVV10", "program": "dft", "known_error": "In our tests on 21 metals, its reflectance near 633 nm missed the measured one by 4 percentage points in the median, but by 19 to 28 in copper, TiN and AuAl₂, and in an earlier test by 38 in VN."}, "notes": ["The spectrum is that of independent particles, without local fields or spin–orbit coupling. The free electrons' damping isn't calculated, but taken as 0.1 eV. The transitions between bands are smeared by 0.1 eV, and their lifetimes, which would smooth peaks and dips, are left out.", "A reflectance is a flat surface's at normal incidence, and the colour is that of its mirror reflection in daylight. They and ε are means over polarisations. The film is free-standing and has that mean ε, and the sunlight is AM1.5G. The sphere is far smaller than the wavelength, and a value for a range is a mean over photon energy.", "r²SCAN+rVV10 misplaces the f levels of La, so the transitions from or to them are unreliable.", "The lowest plasmon is taken as the first energy at which ε₁ rises through zero with an ε₂ under 2, or under 5 if that zero is sharp. The strongest peak of energy loss can lie far higher. Over 8 eV ε₁ often grazes zero, so the plasmon can be many eV wide, and another zero could have counted. Its energy hasn't been tested against measurement."], "structure": {"cell": {"a": 7.784, "b": 4.53, "c": 7.92, "beta": 109.4}, "sites": [["La", "2m", 0.2592, 0, 0.7679], ["La", "2n", 0.2494, 0.5, 0.2369], ["Sn", "1a", 0, 0, 0], ["Te", "1f", 0, 0.5, 0.5], ["Te", "1g", 0.5, 0, 0.5], ["Se", "1e", 0.5, 0.5, 0]], "relaxed_in": "r²SCAN+rVV10", "starting_structure": "a calculated one from the Alexandria database"}, "values": {"unscreened_plasma_energy_of_free_electrons_eV": 3.31, "least_unscreened_plasma_energy_over_polarisations_eV": 3.08, "polarisation_of_plasmon_and_onset": "in the direction in which the crystal conducts best", "lowest_plasmon_eV": 10.96, "interband_onset_eV": null, "reflectance_percent": {"450 nm": 28, "550 nm": 32, "633 nm": 31, "650 nm": 32}, "permittivity_at_633_nm": {"ε1": 4.4, "ε2": 7.7}, "interband_ε2": {"0.5 eV": 14, "0.75 eV": 5.7, "1 eV": 3.8, "1.25 eV": 4.3, "1.5 eV": 6.6, "2 eV": 7.5, "3 eV": 6.0, "5 eV": 8.6}, "colour_CIELAB": {"L*": 63, "a*": -2, "b*": 5, "C*": 5}, "sunlight_absorbed_by_an_opaque_piece_percent": 63, "daylight_through_a_10_nm_film_percent": 48, "width_of_hyperbolic_range_eV": 0.0, "absorption_of_a_small_sphere_in_water_um2_per_um3": {"400 to 700 nm": 17, "700 to 1350 nm": 13}, "mean_interband_ε2_from_800_to_2500_nm": 5.7}, "ground_state": {"method": "r²SCAN+rVV10", "program": "dft", "energy_above_hull_meV_per_atom": 18, "magnetic_order": "none"}, "notes_on_the_results": {"notes": ["The free electrons' plasma energy is 3.31 eV (3.6 at 9° from a, 3.3 along b and 3.1 nearly perpendicular to the ab plane). The plasmon is given for light polarised in the direction in which the crystal conducts best. That polarisation's ε₁ first rises through zero at 1.15 eV, but with an ε₂ of 3.5 that is too damped to count as a plasmon. With such a loss a zero counts only if its width is under a fifth of its energy, and this one's width is 0.25 eV, which depends on the assumed damping. The lowest zero that is sharp, or has little loss, is the plasmon at 10.96 eV.", "Up to 8 eV, the mean ε₂ of the transitions between bands has local peaks of 7.9 at 1.8 eV and 9.5 at 4.7 eV. For light polarised in the direction in which the crystal conducts best, the ε₂ of the transitions between bands is already over 1 at 0.3 eV, the lowest energy that is looked at, so no onset is given. A clear window, in which it stays under 1 just above the plasmon, is looked for only where the plasmon lies under 5 eV.", "At 633 nm, depending on the polarisation, the reflectance runs from 30 to 33%, a contrast of 3 points.", "Between 0.5 and 5 eV, a small sphere of it in water absorbs with its most prominent peak at 1.04 eV, where its cross-section for each volume is 23 μm² per μm³ and ε is −3.3 + 4.1i for the polarisation that absorbs most. By 5 eV that cross-section has risen further, to 48. The sphere's plasmon needs ε₁ near −3.5 and a small ε₂.", "From 5.87 eV to 6.57 eV, ε₁ is negative for one polarisation and positive for another, and that is the widest of several such stretches. But to count as hyperbolic it has to be larger in size than ε₂ in both, and no such range is 0.05 eV wide. Within that stretch it comes nearest at 6.12 eV, where ε is −0.46 + 6.5i nearly perpendicular to the bc plane and 0.88 + 7.1i at 10° from c."]}, "run_times": {"this_property": ["r²SCAN+rVV10 single point with independent-particle optics (8 atoms, 240 k-points, 120-point k-mesh for the optics, 173 bands, k·p interpolation between the k-points): 51 s on 16 vCPUs (AMD EPYC)."]}}